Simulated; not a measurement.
{"formula": "Ag2TeO3", "space_group": "P2_1/c", "property": "electronic permittivity and Born charges", "method": {"name": "HSE06 perturbation theory, with the ions held, on the structure from r²SCAN", "program": "dft", "known_error": "In our tests of HSE06 on 19 crystals without moments, the electronic permittivity was typically 2% from the measured one, and at worst 35% too low."}, "notes": ["The indices and the reflectance, at normal incidence, hold well below the gap and above the vibrations, and the polarisability is by Clausius and Mossotti's relation. A single permittivity is a mean over directions, and the single index and the reflectance follow from the mean electronic permittivity. The principal indices are listed lowest first, and the birefringence is their spread.", "Tensors have x along a and y in the plane of a and b, and a Born tensor is that of the atom at its site's listed position, with a row for each direction of the field. An element's sites are numbered in the structure's order.", "The structure's stability wasn't tested in HSE06.", "The values leave out spin–orbit coupling.", "The remaining notes are on the crystal's structure and ground state.", "r²SCAN puts Cu's and Ag's filled d levels too high, so such a compound's gap is typically 0.8 to 1.5 eV too narrow, and can close."], "structure": {"cell": {"a": 4.912, "b": 10.467, "c": 7.149, "beta": 93.43}, "sites": [["Ag", "4e", 0.2635, 0.0737, 0.3861], ["Ag", "4e", 0.2625, 0.7521, 0.8867], ["Te", "4e", 0.2427, 0.0978, 0.8642], ["O", "4e", 0.1409, 0.611, 0.6277], ["O", "4e", 0.2424, 0.531, 0.1799], ["O", "4e", 0.2753, 0.2377, 0.6997]], "relaxed_in": "r²SCAN", "starting_structure": "a measured one from the Crystallography Open Database"}, "values": {"electronic_permittivity": 4.73, "refractive_index": 2.17, "principal_refractive_indices": [2.134, 2.177, 2.21], "birefringence": 0.075, "reflectance_below_the_gap": 0.137, "electronic_polarisability_Å3_per_formula_unit": 12.1, "electronic_permittivity_tensor": [[4.79, 0, -0.15], [0, 4.74, 0], [-0.15, 0, 4.65]], "born_charges_e": [{"site": "Ag1", "mean": 1.35, "tensor": [[1.37, 0.05, -0.04], [0.04, 1.28, -0.11], [-0.04, -0.14, 1.39]]}, {"site": "Ag2", "mean": 1.34, "tensor": [[1.43, -0.1, -0.18], [-0.13, 1.3, 0.17], [-0.17, 0.2, 1.3]]}, {"site": "Te", "mean": 3.38, "tensor": [[3.39, 0.2, -0.66], [0.22, 3.77, 0.1], [-0.64, -0.04, 2.99]]}, {"site": "O1", "mean": -2.12, "tensor": [[-3.04, -0.14, 0.03], [-0.02, -1.62, -0.11], [0.71, -0.13, -1.69]]}, {"site": "O2", "mean": -1.93, "tensor": [[-1.58, -0.3, 0.38], [-0.01, -2.19, 0.87], [0.03, 0.31, -2.03]]}, {"site": "O3", "mean": -2.02, "tensor": [[-1.58, -0.52, 0.48], [-0.12, -2.53, 0.88], [0.12, 0.51, -1.96]]}]}, "ground_state": {"method": "r²SCAN", "program": "dft", "energy_above_hull_meV_per_atom": 32, "magnetic_order": "none"}, "run_times": {"this_property": ["HSE06 single point (24 atoms, 12 k-points): 27 s on 16 vCPUs (AMD EPYC).", "HSE06 DFPT permittivity and Born charges with their ground state (24 atoms, 12 k-points, further k-points of its own for the field's response): 3.2 min on 16 vCPUs (AMD EPYC).", "Together these used 59 vCPU-minutes."]}}